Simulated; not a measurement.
{"formula": "KCa4(BO3)3", "space_group": "Ama2", "property": "point defect", "of": {"defect": "Tb on Ca's site", "site": ["Ca", "4a", 0, 0, 0.469]}, "method": {"name": "HSE06 supercell at one k-point, with the atoms held where r²SCAN left them after a search in PBEsol, and corrected for its size, with the 4f electrons of Tb held in the core, as many as Tb³⁺ has", "program": "VASP 6.6.1, with our DFT code for the band gap and the permittivities, and pydefect 0.10.1 for the correction", "known_error": "This sort of defect wasn't checked systematically, but donors' levels deeper than 0.1 eV were 0.3 eV from measured ones on average, and anion vacancies' 0.5 eV; any level at which the 4f shell of Tb gains or loses an electron is missing, and so is any charge that needs one."}, "notes": ["The 4f electrons of Tb are held in the core, so any band edge, level or trapping that they would bring is left out.", "This Tb has its usual valence at a charge of +1, so at −1 the last electrons may be trapped on the host's atoms beside it. Only the nearest neighbours are listed, so longer bonds may be left out.", "The remaining notes are on the crystal's structure and ground state.", "The gap in r²SCAN is typically 20 to 30% too narrow, by our tests."], "caution": "Some of these results are doubtful; see the notes after them.", "structure": {"cell": {"a": 10.602, "b": 11.477, "c": 6.508}, "sites": [["K", "4b", 0.25, 0.0812, 0.0005], ["Ca", "4a", 0, 0, 0.469], ["Ca", "4b", 0.25, 0.3468, 0.2413], ["Ca", "8c", 0.0288, 0.2866, 0.6102], ["B", "4a", 0, 0, 0.8963], ["B", "4b", 0.25, 0.1211, 0.4438], ["B", "4b", 0.25, 0.3267, 0.8184], ["O", "4a", 0, 0, 0.1063], ["O", "4b", 0.25, 0.0342, 0.586], ["O", "4b", 0.25, 0.3523, 0.6134], ["O", "8c", 0.0264, 0.3983, 0.2909], ["O", "8c", 0.1376, 0.1657, 0.3636], ["O", "8c", 0.1379, 0.3087, 0.924]], "relaxed_in": "r²SCAN", "starting_structure": "a measured one from the Crystallography Open Database"}, "values": {"host_band_gap_eV": 6.49, "stable_charges": null, "transition_levels": [{"charges": "+1/-1", "above_valence_band_eV": null, "below_conduction_band_eV": null}]}, "ground_state": {"method": "r²SCAN", "program": "our DFT code", "energy_above_hull_meV_per_atom": 0, "magnetic_order": "none"}, "notes_on_the_results": {"notes": ["Charges from +1 to −1 were calculated, in a supercell of 102 atoms whose images lie 10.6 Å apart. There, at one mean-value k-point, away from Γ, VASP relaxed 13 defect structures with PBEsol, and then, with r²SCAN, the best at each charge that the defect held. A relaxation stops, often at its first step in the second functional, once it is predicted to gain under 4 meV more in the first or 8 meV in the second, and that gain is counted. One that runs out of steps may have up to 50 meV left. The size correction (after Kumagai and Oba) uses a static permittivity of 9 to 25 by axis. Of three sites it is on the one that is lowest at a charge of +1, by 0.09 and 0.13 eV in PBEsol. Its other charges were started only there, and on another site its levels may differ.", "VASP then ran HSE06 on three of the defect's structures and on the perfect cell, with the atoms held. Those are the states that were stable in r²SCAN or might become so, and the hybrid hasn't tested any other charge. The valence-band top is the perfect cell's highest level, moved by r²SCAN's step from its k-point to the true top, and the gap of 6.5 eV is HSE06's by our DFT code.", "As the Fermi level rises through the gap, the defect's charge seems to go from +1 to −1. (+1/−1) isn't settled: at a charge of 0, the study in r²SCAN, with self-interaction taken out, traps its electron, and the hybrid binds it less than that study does, and by under 0.6 eV if at all, on a structure from that study. Whatever that state's energy, the charges +1 and −1 cross 5.67 eV above the valence-band top and 0.82 eV below the conduction-band bottom, so the donor level is at least that deep. The charge of −1 may not be stable at all, since the state at a charge of 0 may lie lower.", "Counting from the valence-band top, the study from r²SCAN's energies, in the same gap, has (+1/0) at 5.36 eV; (0/−1) unsettled at 5.90 eV. That study's energy at a charge of 0 isn't plain r²SCAN's, whose self-interaction tends to spread a carrier. The trapped electron's energy is taken from its orbital, as calculated in the same structure without that carrier. Not all of that study's levels are settled.", "At a charge of +1, it has 9 O at 2.32 to 2.61 Å and 1 B at 2.77 Å, where Ca had 9 O at 2.36 to 2.79 Å and 1 B at 2.78 Å. At a charge of −1, it has 8 O at 2.26 to 2.75 Å and 2 B at 2.55 to 2.84 Å, where Ca had 9 O at 2.36 to 2.79 Å and 1 B at 2.78 Å (of which 1 O is now 3.17 Å away), and lies 0.3 Å off the site, and one B atom has moved 0.8 Å off its site.", "With self-interaction taken out, the study in r²SCAN traps an electron 1.13 eV from the conduction-band bottom, at a charge of 0. Methods can differ by half an eV or more on such a carrier, even on one structure.", "These further numbers aren't settled. A state at a charge of 0 isn't counted, since a carrier is bound less than in r²SCAN with its self-interaction taken out. If it is counted, then by HSE06's own states, at +1, 0 and −1, the metastable (+1/0) lies 0.48 eV below the conduction-band bottom.", "HSE06 often makes so wide a gap too narrow, by a few tenths of an eV or, in the widest, by over 2 eV, so levels may lie further from one edge or both than is given, and one just inside the true gap may be missed."]}, "run_times": {"this_property": ["Our DFT code, r²SCAN single point (34 atoms, 24 k-points): 20 s on 4 vCPUs (AMD EPYC).", "Our DFT code, HSE06 single point with band energies (34 atoms, 18 k-points, bands at 3 k-points): 2.5 min on 16 vCPUs (AMD EPYC).", "Our DFT code, r²SCAN single point with band energies (34 atoms, 75 k-points, bands at 4 k-points): 12 s on 16 vCPUs (AMD EPYC).", "Our DFT code, r²SCAN DFPT Γ-point phonons, permittivity and Born charges with their ground state (34 atoms, 24 k-points, further k-points of its own for the field's response): 1.7 min on 16 vCPUs (AMD EPYC).", "pydefect, finite-size charge corrections, 22 runs: 2 to 4 s each on 4 vCPUs, summing to 55 s.", "Its runs, timed or not, include those on the perfect crystal, and the semilocal search for the defect's structures."]}}